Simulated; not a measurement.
{"formula": "RhTaO4", "space_group": "Cmmm", "property": "optical response and colour of a metal", "method": {"name": "r²SCAN", "program": "dft", "known_error": "In our tests on 21 metals, its reflectance near 633 nm missed the measured one by 4 percentage points in the median, but by 19 to 28 in copper, TiN and AuAl₂, and in an earlier test by 38 in VN."}, "notes": ["The spectrum is that of independent particles, without local fields or spin–orbit coupling. The free electrons' damping isn't calculated, but taken as 0.1 eV. The transitions between bands are smeared by 0.1 eV, and their lifetimes, which would smooth peaks and dips, are left out.", "A reflectance is a flat surface's at normal incidence, and the colour is that of its mirror reflection in daylight. They and ε are means over polarisations. The film is free-standing and has that mean ε, and the sunlight is AM1.5G. The sphere is far smaller than the wavelength, and a value for a range is a mean over photon energy.", "Correlation, which makes the electrons of a narrow d band heavier, is left out, so the real plasma energies are probably lower.", "The remaining notes are on the crystal's structure and ground state.", "The ground state's two gaps alone don't show whether spin–orbit coupling has inverted the bands."], "caution": "Some of these results are doubtful; see the notes after them.", "values": {"unscreened_plasma_energy_of_free_electrons_eV": null, "polarisation_of_plasmon_and_onset": "none, as they are those of the mean ε", "lowest_plasmon_eV": null, "interband_onset_eV": 1.42, "reflectance_percent": {"450 nm": 27, "550 nm": 25, "633 nm": 24, "650 nm": 25}, "permittivity_at_633_nm": {"ε1": 8.1, "ε2": 2.6}, "interband_ε2": {"0.5 eV": 0.03, "0.75 eV": 0.04, "1 eV": 0.17, "1.25 eV": 0.49, "1.5 eV": 1.6, "2 eV": 2.5, "3 eV": 4.5, "5 eV": 6.9}, "colour_CIELAB": {"L*": 57, "a*": 0, "b*": -4, "C*": 4}, "sunlight_absorbed_by_an_opaque_piece_percent": 75, "daylight_through_a_10_nm_film_percent": 69, "width_of_hyperbolic_range_eV": 0.0, "absorption_of_a_small_sphere_in_water_um2_per_um3": {"400 to 700 nm": 5.1, "700 to 1350 nm": 1.1}, "mean_interband_ε2_from_800_to_2500_nm": 0.4}, "structure": {"cell": {"a": 6.508, "b": 6.59, "c": 3.12}, "sites": [["Rh", "2a", 0, 0, 0], ["Ta", "2c", 0.5, 0, 0.5], ["O", "4h", 0.1983, 0, 0.5], ["O", "4i", 0, 0.309, 0]], "relaxed_in": "r²SCAN", "starting_structure": "a calculated one from the Materials Project"}, "ground_state": {"method": "r²SCAN", "program": "dft", "energy_above_hull_meV_per_atom": 53, "magnetic_order": "none"}, "notes_on_the_results": {"notes": ["In this method it is a semimetal, whose few free carriers depend on how the Fermi level is smeared. Their plasma energy comes out about 0.4 eV (0.3 along a, 0.5 along b and 0.3 along c), which is too rough to count as a value, and the plasmon gets none either.", "Up to 8 eV, the mean ε₂ of the transitions between bands has local peaks of 2.9 at 1.8 eV, 7.0 at 3.9 eV, 7.5 at 4.9 eV and 7.6 at 6.0 eV. It first reaches 1 at 1.42 eV.", "At 633 nm, depending on the polarisation, it reflects 27% along a, 21% along b and 26% along c, a contrast of 6 points.", "The absorption of a small sphere of it in water has no strong, clear peak between 0.5 and 5 eV, but rises to 31 μm² per μm³ by 5 eV. The sphere's plasmon needs ε₁ near −3.5 and a small ε₂.", "From 6.32 eV to 8 eV, the highest that is looked at, ε₁ is negative for one polarisation and positive for another. But to count as hyperbolic it has to be larger in size than ε₂ in both, and no such range is 0.05 eV wide. Within that stretch it comes nearest at 7.51 eV, where ε is −1.6 + 2.4i along a, 3.0 + 4.5i along b and 1.2 + 5.5i along c.", "The remaining notes are on the crystal's structure and ground state.", "The crystal lies 53 meV per atom above another structure of this formula, one from our own calculations in space group P-42_1m.", "The ground state's bands, in r²SCAN, touch or overlap only slightly, and that functional can close a real gap."]}, "run_times": {"this_property": ["r²SCAN single point with independent-particle optics (6 atoms, 900 k-points, 225-point k-mesh for the optics, 60 bands, k·p interpolation between the k-points): 37 s on 4 vCPUs (Intel Xeon)."]}}